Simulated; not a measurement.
{"formula": "Ca4GdO(BO3)3", "space_group": "Cm", "property": "the elastic constants, and the bulk, shear and Young's moduli", "method": {"name": "small strains, starting from the crystal as relaxed in vdW-DF-cx", "program": "VASP 6.6.1", "run_in": "vdW-DF-cx", "as_run": ["VASP strained the relaxed crystal, in vdW-DF-cx."], "in_general": "The cell is strained slightly along each independent direction, its atoms are relaxed, and the elastic constants are read from the stresses, in the ground state's own method and magnetic order. The moduli are Hill's means for a dense polycrystal at 0 K. They say how a perfect crystal gives at first, and nothing of when it yields or breaks. Our DFT code, VASP or ABINIT gives the forces and stresses, and our own scripts fit the constants to them. Outside our DFT code they also relax the atoms, and they correct VASP's stress for its cutoff."}, "notes": ["VASP strained the relaxed crystal, in vdW-DF-cx."], "values": {"bulk_modulus_in_GPa": 104, "shear_modulus_in_GPa": 41, "Young's_modulus_in_GPa": 108}, "structure": {"cell": {"a": 8.062, "b": 15.98, "c": 3.538, "beta": 101.17}, "sites": [["Ca", "4b", 0, 0.1125, 0], ["Ca", "4b", 0.1226, 0.317, 0.3275], ["Gd", "2a", 0.3589, 0, 0.6706], ["B", "2a", 0.7334, 0, 0.3726], ["B", "4b", 0.31, 0.1942, 0.7558], ["O", "2a", 0.1845, 0, 0.0907], ["O", "2a", 0.558, 0, 0.2717], ["O", "4b", 0.1512, 0.1719, 0.557], ["O", "4b", 0.3199, 0.4247, 0.4227], ["O", "4b", 0.3294, 0.2689, 0.9559], ["O", "4b", 0.4488, 0.1423, 0.7508]], "relaxed_in": "vdW-DF-cx", "starting_structure": "a measured one from the Crystallography Open Database"}, "notes_on_the_results": {"notes": ["Elastic constants in GPa (atoms relaxed under strains of about 1%, x along a and y in the plane of a and b): C₁₁ = 167, C₁₂ = 66.6, C₁₃ = 83.2, C₂₂ = 171, C₂₃ = 68.3, C₃₃ = 160, C₄₄ = 25.0, C₅₅ = 42.8, C₆₆ = 49.7, C₁₅ = 2.6, C₂₅ = −0.5, C₃₅ = 4.3, C₄₆ = 4.0.", "A polycrystal, by Hill's mean: bulk modulus 104 GPa, shear modulus 40.6 GPa, Young's modulus 108 GPa, Poisson's ratio 0.33."]}, "run_times": {"this_calculation": ["The learned potential PET-OMat, finite-difference Hessian to precondition DFT's relaxation, 9 runs (18 atoms): 12 to 20 s each on 4 vCPUs, summing to 2.6 min.", "VASP, vdW-DF-cx relaxation in a fixed cell for the elastic constants, 9 runs (18 atoms, 84 k-points, spin-polarised): from 6.4 min (2 steps) to 19 min (6 steps) on 32 vCPUs, summing to 91 min.", "Together these used 49 vCPU-hours."]}}